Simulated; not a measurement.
{"formula": "Mg3ZnS4", "space_group": "P-43m", "property": "point defect", "of": {"defect": "interstitial H"}, "method": {"name": "DD-RSH-CAM supercell at one k-point, with the atoms held where r²SCAN left them after a search in PBEsol, and corrected for its size", "program": "VASP 6.6.1, with our DFT code for the band gap and the permittivities, and pydefect 0.10.1 for the correction", "known_error": "Hydrogen's levels were 0.13 eV from measured ones on average in eight semiconductors, though in wide gaps it came out deep where a shallow state is also seen."}, "notes": ["Charges from +1 to −1 were calculated, in a supercell of 48 atoms whose images lie 9.7 Å apart. There, at one mean-value k-point, away from Γ, VASP relaxed ten defect structures with PBEsol, and then, with r²SCAN, the best at each charge that the defect held. A relaxation stops, often at its first step in the second functional, once it is predicted to gain under 4 meV more in the first or 8 meV in the second, and that gain is counted. One that runs out of steps may have up to 50 meV left. The size correction (after Kumagai and Oba) uses a static permittivity of 6.8.", "Only its likeliest places were calculated, so a lower one may have been missed. Only the nearest neighbours are listed, so longer bonds may be left out.", "The remaining notes are on the crystal's structure and ground state.", "The gap in r²SCAN is typically 20 to 30% too narrow, by our tests."], "structure": {"cell": {"a": 5.594}, "sites": [["Mg", "3c", 0, 0.5, 0.5], ["Zn", "1a", 0, 0, 0], ["S", "4e", 0.2437, 0.2437, 0.2437]], "relaxed_in": "r²SCAN", "starting_structure": "a calculated one from the Alexandria database"}, "values": {"host_band_gap_eV": 5.1, "stable_charges": [1, -1], "transition_levels": [{"charges": "+1/-1", "above_valence_band_eV": 3.19, "below_conduction_band_eV": 1.91}]}, "ground_state": {"method": "r²SCAN", "program": "our DFT code", "energy_above_hull_meV_per_atom": 35, "magnetic_order": "none"}, "notes_on_the_results": {"notes": ["VASP then ran DD-RSH-CAM on three of the defect's structures and on the perfect cell, with the atoms held. Those are the states that were stable in r²SCAN or might become so, and the hybrid hasn't tested any other charge. The valence-band top is the perfect cell's highest level, moved by r²SCAN's step from its k-point to the true top, and the gap of 5.1 eV is DD-RSH-CAM's by our DFT code. DD-RSH-CAM's share of exact exchange falls from 100% at short range to 24% at long range, which is the inverse of the crystal's electronic permittivity, and is half way between at 0.4 Å.", "As the Fermi level rises through the gap, the defect's charge goes from +1 to −1. (+1/−1) lies 3.19 eV above the valence-band top and 1.91 eV below the conduction-band bottom. It takes more than one electron at once (negative U), and there the charge 0 lies 0.82 eV higher.", "Counting from the valence-band top, the study from r²SCAN's energies, in HSE06's gap of 4.1 eV, has (+1/−1) at 2.46 eV. That puts (+1/−1) 1.64 eV below HSE06's conduction-band bottom.", "At a charge of +1, it has 1 S at 1.35 Å, and one Zn atom has moved 0.8 Å away from it. At a charge of −1, it has 3 Mg at 1.97 Å."]}, "run_times": {"this_property": ["Our DFT code, r²SCAN DFPT permittivity and Born charges with their ground state (8 atoms, 54 k-points, further k-points of its own for the field's response): 15 s on 4 vCPUs (AMD EPYC).", "Our DFT code, RPA@r²SCAN dielectric matrix at one q-point with its ground state (8 atoms, 4 k-points, 730 empty bands, 150 eV screening cutoff): 6 s on 16 vCPUs (AMD EPYC).", "Our DFT code, DD-RSH-CAM single point (8 atoms, 32 k-points): 12 s on 16 vCPUs (AMD EPYC).", "Our DFT code, r²SCAN single point (8 atoms, 54 k-points): 2 s on 4 vCPUs (AMD EPYC 9R45).", "Our DFT code, HSE06 single point (8 atoms, 32 k-points): 11 s on 16 vCPUs (AMD EPYC).", "Our DFT code, r²SCAN single point with band energies (8 atoms, 108 k-points, bands at 4 k-points): 6 s on 4 vCPUs (AMD EPYC).", "Our DFT code, r²SCAN DFPT Γ-point phonons, permittivity and Born charges with their ground state (8 atoms, 54 k-points, further k-points of its own for the field's response): 38 s on 4 vCPUs (AMD EPYC).", "pydefect, finite-size charge corrections, 12 runs: 2 to 3 s each on 4 vCPUs (AMD EPYC), summing to 27 s.", "Its runs, timed or not, include those on the perfect crystal, and the semilocal search for the defect's structures."]}}